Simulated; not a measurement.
{"material": "amorphous Al₇₅Mg₂₅ oxide", "family": "silicate glasses and oxynitrides", "design": {"base": "Al", "second": "Mg", "second_percent": 25, "third": null, "third_percent": 0, "fourth": null, "fourth_percent": 0, "nitrogen": 0}, "nominal_atomic_percent": {"Al": 31.58, "Mg": 10.53, "O": 57.89}, "method": "One cell of this glass, which learned potentials quenched from the melt and DFT then relaxed. One cell's values scatter about the glass's. Springs kept the hot anions from pairing. So fast a quench leaves more disorder than a real glass has, and the composition may really crystallise or unmix. VASP then calculated the cells in r²SCAN+rVV10 at one k-point, without spin. A cell counts as relaxed if no force is over 0.15 eV/Å. A learned potential proposes how the ions follow a strain or a field, and directions in which it slides are pinned. That can leave one cell's modulus a fifth too high. The moduli are Voigt's averages, an upper bound. Neighbours are counted within 1.32 times the cation's usual distance to its three nearest anions, and their means are over the cations. The mean bond length averages each kind of bond's median. The formation energy is from the elements' crystals and molecules, whose runs had their own cutoff and k-meshes, with no correction. The electrons' responses are plain r²SCAN's. The spectrum is of independent electrons on a finer mesh, with the empty bands raised by HSE06's shift. Tauc's line is fitted where α is 30,000 to 200,000 per cm, and no gap is given where it ends well below the cells' lowest transitions. The index is at 633 nm, from ε∞ in a finite field, with that spectrum's dispersion.", "check_against_measurements": {"summary": "Against measurements on dense films and bulk glasses of oxides and oxynitrides, this method's mean error, and its root-mean-square error in a change, were: density 1% low and 5% (45 cases); Young's modulus 18% low and 21% (29 cases); index 1% high and 3% (34 cases); dielectric constant κ 3% low and 37% (76 cases); Tauc gap 13% low and 23% (31 cases, and 1 with no value). Over amorphous materials of all sorts, they were 1% high and 2% for 50 bond lengths, and 1% high and 13% for 53 coordination numbers. No formation energy or thermal conductivity was compared.", "properties": {"density": {"bar": "met", "least_change_taken_as_resolved": "12%"}, "Young's modulus": {"bar": "missed, with an error in a change of 21% (23% among films), against a bar of 11% and 64% for predicting no change", "least_change_taken_as_resolved": "26%"}, "refractive index": {"bar": "missed, with an error in a change of 4.1% among films, against a bar of 3.5% and 19% for predicting no change", "least_change_taken_as_resolved": "7%"}, "dielectric constant κ": {"bar": "missed, with an error in a change of 37% (45% among films), against a bar of 15% and 90% for predicting no change", "least_change_taken_as_resolved": "45%"}, "Tauc gap": {"bar": "missed, with an error in a change of 23%, against a bar of 9% and 39% for predicting no change", "least_change_taken_as_resolved": "26%"}, "mean bond length": {"bar": "missed, with an error in a change of 2.7% among films, against a bar of 2% and 22% for predicting no change", "least_change_taken_as_resolved": "4%"}, "mean coordination number": {"bar": "missed, with an error in a change of 13% (15% among films), against a bar of 10% and 69% for predicting no change", "least_change_taken_as_resolved": "17%"}}}, "atoms_in_the_cell": {"Al": 32, "Mg": 11, "O": 59}, "density_g_per_cm3": 2.926, "youngs_modulus_gpa": 126.227, "mean_coordination": 4.395, "mean_bond_length_angstrom": 1.849, "formation_energy_ev_per_atom": -3.16, "static_dielectric_constant": 7.49, "refractive_index": 1.64, "tauc_gap_ev": 5.246, "bulk_modulus_gpa": 116.831, "shear_modulus_gpa": 47.816, "electronic_dielectric_constant": 2.647, "hse06_gap_between_levels_at_gamma_ev": 5.253, "failures": [], "structure_from_the_learned_potential": {"cubic_cell_side_angstrom": 10.56, "positions_angstrom": {"Al": [[4.13, 3.481, 0.732], [3.766, 10.199, 4.233], [8.63, 3.081, 9.093], [9.814, 5.334, 0.149], [0.197, 1.096, 7.446], [0.304, 2.08, 10.355], [2.212, 8.938, 6.482], [9.845, 0.959, 2.488], [5.545, 5.46, 3.796], [3.952, 0.303, 1.054], [4.159, 4.546, 6.277], [8.975, 8.825, 3.501], [2.248, 5.4, 10.241], [6.637, 4.809, 7.782], [5.765, 8.154, 2.96], [2.706, 4.684, 3.386], [6.214, 9.261, 0.072], [8.217, 6.634, 8.014], [2.339, 2.271, 5.348], [7.636, 2.609, 4.202], [5.042, 9.9, 7.834], [0.659, 6.766, 2.266], [8.665, 0.188, 9.395], [7.86, 5.107, 5.107], [1.283, 9.314, 3.407], [8.403, 9.395, 6.705], [1.879, 5.817, 7.149], [10.197, 3.451, 6.228], [6.738, 4.718, 0.491], [2.262, 8.357, 0.351], [8.167, 6.268, 2.422], [4.697, 6.425, 1.343]], "Mg": [[9.648, 8.789, 0.522], [6.997, 1.682, 1.103], [5.115, 1.944, 6.332], [6.735, 10.334, 4.954], [1.438, 10.285, 9.337], [0.191, 7.432, 8.429], [0.155, 6.454, 4.987], [5.5, 7.615, 6.315], [1.997, 1.62, 2.497], [3.168, 2.41, 8.528], [4.745, 6.956, 9.078]], "O": [[6.627, 1.595, 5.179], [9.278, 9.887, 2.116], [0.36, 2.001, 1.512], [2.178, 3.056, 3.786], [3.215, 3.961, 9.836], [7.907, 1.671, 9.865], [7.923, 9.34, 10.128], [10.232, 0.368, 10.143], [3.671, 5.958, 7.158], [5.465, 8.157, 1.216], [3.942, 8.826, 6.922], [9.594, 7.073, 1.567], [8.392, 4.94, 1.13], [8.251, 1.775, 2.747], [6.721, 4.104, 4.086], [6.567, 9.481, 6.807], [8.916, 3.486, 5.065], [5.324, 9.401, 4.11], [0.791, 8.481, 9.939], [6.372, 5.725, 2.151], [1.396, 5.83, 8.794], [5.861, 3.234, 0.895], [4.528, 6.904, 3.15], [1.276, 10.15, 7.368], [9.56, 2.62, 7.676], [9.161, 0.079, 7.69], [7.324, 4.235, 9.273], [0.914, 5.573, 0.85], [0.671, 0.399, 3.473], [9.08, 7.902, 7.245], [8.184, 5.18, 6.914], [6.362, 6.32, 5.152], [6.397, 6.589, 7.968], [3.207, 10.483, 2.614], [4.062, 4.755, 4.553], [8.529, 9.662, 4.979], [5.598, 3.807, 6.911], [3.247, 6.907, 0.059], [5.436, 5.718, 10.41], [9.271, 6.391, 9.375], [8.946, 5.973, 4.03], [10.018, 3.62, 10.05], [4.583, 1.008, 7.991], [2.966, 9.906, 10.511], [0.722, 2.004, 6.003], [3.649, 1.082, 5.188], [0.006, 8.119, 3.856], [3.359, 1.949, 1.022], [5.705, 0.211, 0.859], [0.659, 4.898, 6.222], [1.296, 7.422, 6.642], [3.622, 4.815, 1.821], [2.424, 9.172, 4.747], [3.096, 3.202, 6.668], [5.302, 8.876, 9.213], [1.635, 8.257, 1.971], [1.421, 5.847, 3.547], [7.518, 7.958, 2.984], [1.341, 1.725, 8.911]]}}, "structure_relaxed_by_dft": {"cubic_cell_side_angstrom": 10.559, "positions_angstrom": {"Al": [[4.128, 3.484, 0.732], [3.768, 10.197, 4.223], [8.635, 3.096, 9.091], [9.814, 5.347, 0.16], [0.199, 1.092, 7.444], [0.31, 2.087, 10.345], [2.214, 8.934, 6.469], [9.842, 0.958, 2.486], [5.543, 5.462, 3.801], [3.947, 0.312, 1.044], [4.158, 4.542, 6.282], [8.978, 8.825, 3.497], [2.242, 5.403, 10.24], [6.632, 4.805, 7.797], [5.771, 8.149, 2.955], [2.707, 4.68, 3.39], [6.211, 9.262, 0.068], [8.211, 6.637, 8.021], [2.34, 2.257, 5.346], [7.632, 2.61, 4.2], [5.042, 9.897, 7.829], [0.656, 6.77, 2.28], [8.664, 0.192, 9.389], [7.853, 5.102, 5.12], [1.285, 9.311, 3.4], [8.402, 9.396, 6.7], [1.872, 5.815, 7.153], [10.197, 3.444, 6.228], [6.737, 4.718, 0.503], [2.261, 8.358, 0.348], [8.169, 6.262, 2.432], [4.693, 6.424, 1.344]], "Mg": [[9.647, 8.782, 0.514], [6.993, 1.681, 1.095], [5.12, 1.941, 6.335], [6.738, 10.333, 4.944], [1.439, 10.285, 9.33], [0.184, 7.436, 8.42], [0.156, 6.45, 4.989], [5.505, 7.605, 6.33], [1.987, 1.622, 2.487], [3.174, 2.411, 8.528], [4.744, 6.956, 9.084]], "O": [[6.615, 1.595, 5.169], [9.284, 9.881, 2.108], [0.351, 1.995, 1.503], [2.193, 3.046, 3.786], [3.212, 3.97, 9.835], [7.924, 1.682, 9.874], [7.92, 9.344, 10.124], [10.238, 0.373, 10.119], [3.664, 5.95, 7.17], [5.476, 8.15, 1.21], [3.94, 8.82, 6.924], [9.593, 7.065, 1.563], [8.392, 4.939, 1.137], [8.242, 1.764, 2.748], [6.716, 4.104, 4.089], [6.565, 9.483, 6.8], [8.908, 3.476, 5.072], [5.327, 9.407, 4.092], [0.792, 8.482, 9.932], [6.375, 5.73, 2.159], [1.391, 5.845, 8.797], [5.857, 3.232, 0.903], [4.525, 6.905, 3.147], [1.281, 10.145, 7.361], [9.563, 2.619, 7.679], [9.159, 0.082, 7.682], [7.325, 4.239, 9.286], [0.917, 5.577, 0.856], [0.67, 0.397, 3.472], [9.077, 7.901, 7.241], [8.177, 5.183, 6.923], [6.359, 6.319, 5.158], [6.392, 6.587, 7.974], [3.206, 10.492, 2.606], [4.06, 4.76, 4.559], [8.533, 9.66, 4.975], [5.596, 3.804, 6.917], [3.244, 6.907, 0.063], [5.435, 5.715, 10.414], [9.267, 6.404, 9.383], [8.944, 5.966, 4.04], [10.025, 3.634, 10.048], [4.597, 1.013, 7.999], [2.966, 9.906, 10.505], [0.722, 2.001, 5.999], [3.651, 1.07, 5.198], [0.009, 8.108, 3.846], [3.345, 1.954, 1.011], [5.7, 0.214, 0.851], [0.652, 4.895, 6.229], [1.294, 7.421, 6.637], [3.622, 4.814, 1.827], [2.427, 9.169, 4.737], [3.097, 3.194, 6.663], [5.302, 8.871, 9.207], [1.631, 8.261, 1.966], [1.421, 5.841, 3.551], [7.523, 7.955, 2.988], [1.349, 1.727, 8.902]]}}, "run_times": ["melt and quench on the learned potential PET-MAD-S 1.6 (with VASP's single points, to correct its pressure), 6 runs (100 to 102 atoms): 4,339 to 8,632 s each on 4 vCPUs (AMD EPYC).", "r²SCAN+rVV10 relaxation in VASP, 6 runs (100 to 102 atoms): 225 to 663 s each on 16 vCPUs (AMD EPYC, Intel Xeon).", "r²SCAN response to a field in VASP, 4 runs (100 to 102 atoms): 568 to 1,089 s each on 16 vCPUs (AMD EPYC, Intel Xeon).", "r²SCAN+rVV10 force constants in VASP, 4 runs (100 to 102 atoms): 424 to 733 s each on 16 vCPUs (AMD EPYC).", "r²SCAN+rVV10 elastic constants in VASP, 6 runs (100 to 102 atoms): 633 to 1,217 s each on 16 vCPUs (AMD EPYC, Intel Xeon).", "HSE06 levels in VASP, 4 runs (100 to 102 atoms): 80 to 190 s each on 16 vCPUs (AMD EPYC, Intel Xeon).", "r²SCAN optical spectrum in VASP, 4 runs (100 to 102 atoms): 247 to 512 s each on 16 vCPUs (AMD EPYC, Intel Xeon)."]}